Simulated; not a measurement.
{"step": "Al(CH2CHCH2)(C2H5)2* → Al(C2H5)2* + CH2CHCH2*", "face": "Ni₂Al₃(10-11)", "about": "Part of a network of reactions for the thermal atomic layer deposition of Ni2Al3 on itself. The slab was cut from the crystal at rev-vdW-DF2's lattice (a = 4.023, c = 4.895 Å), and is 8.5 Å thick, with its lowest 56% of atoms held and Al outermost. In rev-vdW-DF2 it had the lowest surface energy of 27 endings of 9 low-index faces that aren't polar, each in its smallest cell, at chemical potentials midway between those of the film's equilibria with its two neighbouring solids. In rev-vdW-DF2's tests of this slab with Cl, CO and an adatom, a finer k-mesh than the energies' moved an energy of adsorption by up to 0.01 eV (0.9%), a wider cell (where the site was the same) by 0.01 eV (0.9%), and more held layers by 0.04 eV (2.9%), where the percentages are of those energies' mean size.", "method": "Plane-wave PAW DFT in our DFT code. rev-vdW-DF2 made the structures and vibrations, from starts that learned potentials proposed, and r²SCAN+rVV10, optB88-vdW and RPBE are single points on those structures. optB88-vdW is close kin to rev-vdW-DF2, so their agreement shows little, and RPBE has no dispersion, so it binds large fragments too weakly. A star marks what is adsorbed. Each fragment is alone in its cell on a clean face, where a film that grows is crowded and rough. Energies are electronic, with no zero-point energy unless they say so. The slab is Al60Ni30, with its lowest 50 atoms held, in a cell of 1.21 nm² by 27.5 Å, with a dipole correction. Its k-mesh is 2×2 shifted for structures and 3×3 for energies, which are extrapolated from a Gaussian smearing of 0.2 eV. Each energy had a search for lower electronic states. rev-vdW-DF2's also tested for a magnet, and the other methods have spin only where it found one. Wavenumbers are with the slab held still, so by the reduced mass the stretch of a bond to one of its atoms is too low, by up to about half where that atom is much the lighter. Reactants and products are each at their lowest found, and apart, from runs that aren't among those timed here. Free molecules and solids were relaxed in rev-vdW-DF2 too, in cells and meshes of their own, and each method has one cutoff for them and the slab. Atoms count as bonded within 1.22 times the sum of their covalent radii plus 0.1 Å, and hollows of different stacking aren't told apart.", "search": "The learned potential PET-MAD began 32 scans, and refined the lowest, which it also tried at 24 other places. Another learned potential climbed from 32 copies of the lowest tops. DFT tried 4 of the lowest paths, and a lower one may exist. Moves between sites and conformers are taken to be faster than the step. One calculator jumped between all these structures, which is the likely cause of any warning on its trajectory's energy.", "known_errors": ["Against 15 barriers of small molecules on Ru, Rh, Ir and NiAl, derived from measurements (three are those of functionals that match molecular beams, one of them RPBE), the mean absolute error was 0.41 eV (46% of the mean size) in rev-vdW-DF2, 0.50 (55%) in r²SCAN+rVV10, 0.35 (39%) in optB88-vdW and 0.16 (18%) in RPBE. On average rev-vdW-DF2 put the 7 from the gas 0.56 eV (77%) too low, the 5 splittings on the surface 0.29 eV (31%) too low and the 3 recombinations 0.28 eV (22%) too high. In rev-vdW-DF2, 29 differences between them of over 0.2 eV (0.87 on average) were 58% off, and 86% had the right sign. So rev-vdW-DF2 missed our pass mark (0.2 eV and 25%, with differences under 50% off and 85% right in sign). RPBE met it. Trends between faces are barely tested. No measured case had a halogen, a precursor or a large ligand, or was on Mo or a silicide.", "In all 26 whole reactions that were checked against tabulated enthalpies (of metal halides, carbonyls and RuO₄), all four methods put the way from the gaseous precursor to the film too far uphill, by a mean 1.6 to 1.9 eV a molecule (47% to 57% of the mean size). Their spread doesn't show this error, and how it's shared among the steps is unknown.", "A random 162 steps were searched again on PET-MAD alone, about three times as hard and from another seed. In rev-vdW-DF2 its top was over 0.1 eV lower (about 14% of a typical barrier) in 24, and that much higher in 11. Only 10 of the lower ones were converged saddles that lead to the products, and those were at most 0.5 eV lower.", "As a test of the program alone, VASP made r²SCAN+rVV10 single points on the same structures for 1099 steps of smaller fragments without spin. Its barriers differed from our DFT code's by a mean 0.004 eV (0.6% of their mean size), and by at most 0.03."], "outcome": "The top is a saddle that was converged on DFT's forces, with a negative curvature along its mode. DFT relaxations from its two sides gave the structures before and after it. Those could stop at 0.05 eV/Å, so either may be a shelf and no true minimum.", "top_above_the_reactants_eV": {"rev-vdW-DF2": 0.04, "r²SCAN+rVV10": 0.14, "optB88-vdW": 0.03, "RPBE": 0.0, "range": "0.14 eV, of values near zero (0.11 eV without RPBE)"}, "top_above_the_free_molecule_eV": {"rev-vdW-DF2": -2.28, "r²SCAN+rVV10": -2.33, "optB88-vdW": -2.37, "RPBE": -0.99, "range": "1.38 eV, 69% of their mean size (0.09 eV without RPBE)", "signs": "agree"}, "reaction_energy_eV": {"rev-vdW-DF2": -0.43, "r²SCAN+rVV10": -0.43, "optB88-vdW": -0.41, "RPBE": -0.57, "range": "0.16 eV, 35% of their mean size (0.02 eV without RPBE)", "signs": "agree"}, "rates": {"about": "By transition-state theory, at kT/h over the highest in free energy of the top and the two sides, with no tunnelling, diffusion or count of equivalent paths. Where two fragments meet, a constant is per site, and is to be multiplied by both coverages. The adsorbate's atoms vibrate harmonically on a rigid slab, with imaginary modes and those under 50 cm⁻¹ raised to that, which understates the entropy of what is loosely bound.", "°C": [200, 300, 400], "forward": {"rev-vdW-DF2_zero_point_change_to_the_top_eV": -0.02, "rev-vdW-DF2_prefactor_over_the_top_at_300_°C_per_s": "5.6e+12", "log10_rate_constant_per_s": {"rev-vdW-DF2": [12.5, 12.5, 12.6], "r²SCAN+rVV10": [11.5, 11.7, 11.9], "optB88-vdW": [12.6, 12.7, 12.7], "RPBE": [12.9, 12.9, 12.9], "range": [1.4, 1.2, 1.0], "range_without_RPBE": [1.1, 1.0, 0.8]}}, "backward": {"rev-vdW-DF2_zero_point_change_to_the_top_eV": 0.0, "rev-vdW-DF2_prefactor_over_the_top_at_300_°C_per_s": "5.1e+12", "log10_rate_constant_per_s": {"rev-vdW-DF2": [7.6, 8.5, 9.2], "r²SCAN+rVV10": [6.7, 7.7, 8.5], "optB88-vdW": [8.0, 8.8, 9.4], "RPBE": [6.6, 7.6, 8.4], "range": [1.4, 1.2, 1.0], "range_without_RPBE": [1.3, 1.1, 0.9]}}, "from_the_gas": {"about": "Of an ideal gas that is trapped at every collision, and then either leaves or takes this step, on 15 sites a nm².", "collisions_per_site_and_s_at_10_Pa": [7200.0, 6500.0, 6000.0], "log10_chance_per_collision": {"rev-vdW-DF2": [0.0, 0.0, 0.0], "r²SCAN+rVV10": [0.0, 0.0, 0.0], "optB88-vdW": [0.0, 0.0, 0.0], "RPBE": [0.0, 0.0, 0.0], "range": [0.0, 0.0, 0.0], "range_without_RPBE": [0.0, 0.0, 0.0]}}}, "in_rev-vdW-DF2": {"apart": {"Al(CH2CHCH2)(C2H5)2*": "Al to 4 Al; C to 1 Al (×3)", "Al(C2H5)2*": "Al to 4 Al; C to 1 Al", "CH2CHCH2*": "C to 1 Al (×3)"}, "along_the_path": {"before": {"eV_against_the_top_on_the_structures_mesh": -0.05, "parting_Al1–C19_Å": 2.32, "bonded": "Al to 4 Al; C to 1 Al (×3)"}, "top": {"eV_against_the_top_on_the_structures_mesh": 0.0, "parting_Al1–C19_Å": 2.8, "bonded": "Al to 4 Al; C to 1 Al (×3)"}, "after": {"eV_against_the_top_on_the_structures_mesh": -0.04, "parting_Al1–C19_Å": 3.37, "bonded": "Al to 4 Al; C to 1 Al (×3)"}}, "at_the_top": {"bonds_to_the_slab_Å": {"Al1–Al(s)": [2.79, 2.8, 2.92, 2.94], "C16–Al(s)": [2.05], "C19–Al(s)": [2.11], "C21–Al(s)": [2.04]}, "own_bonds_Å": {"Al1–C2": 2.01, "C2–C5": 1.53, "Al1–C9": 2.01, "C9–C12": 1.53, "C16–C19": 1.54, "C19–C21": 1.54}, "bader_charge_e": -1.78, "bader_charges_e": {"Al1": 1.6, "C2": -0.64, "C5": 0.04, "C9": -0.63, "C12": 0.03, "C16": -0.62, "C19": -0.59, "C21": -0.63}, "work_function_eV": {"clean": 3.87, "with_it": 4.0}, "largest_move_of_a_slab_atom_Å": 0.34, "wavenumbers_cm-1": "50i 47 59 70 79 86 99 119 138 151 167 207 214 236 265 271 375 380 451 488 498 544 566 577 607 623 782 877 902 924 933 963 965 979 991 1010 1056 1105 1145 1152 1155 1190 1203 1212 1354 1355 1359 1373 1384 1390 1429 1437 1443 1448 2847 2880 2881 2882 2888 2897 2907 2925 2933 2946 2948 2957 2972 2973 2983", "structure_Å": "Al1 0.00 0.00 2.15; C2 1.16 -1.19 3.29; H3 0.49 -1.38 4.16; H4 1.27 -2.16 2.79; C5 2.52 -0.72 3.80; H6 2.97 -1.44 4.51; H7 3.24 -0.60 2.97; H8 2.46 0.25 4.32; C9 -1.47 0.91 3.18; H10 -0.96 1.31 4.08; H11 -1.90 1.79 2.68; C12 -2.59 -0.06 3.59; H13 -3.14 -0.43 2.72; H14 -3.33 0.42 4.26; H15 -2.20 -0.94 4.12; C16 0.71 3.74 2.14; H17 1.24 4.47 2.77; H18 -0.30 3.61 2.58; C19 1.46 2.39 2.14; H20 1.17 1.83 3.05; C21 3.00 2.49 2.11; H22 3.33 3.40 2.66; H23 3.45 1.63 2.63; Al(s) -1.59 0.97 -0.09; Al(s) 1.63 -0.95 -0.10; Al(s) 1.05 1.70 0.19; Al(s) -1.00 -1.67 0.16; Al(s) 0.42 4.48 0.26; Al(s) 3.78 2.51 0.23"}}, "notes": ["No barrier was sought between the gas and its adsorbed state."], "run_times": ["a search for a fragment's poses with the learned potential PET-MAD (113 atoms): 1,174 s on 16 vCPUs (AMD EPYC).", "a search for a step's saddles with the learned potential PET-MAD (113 atoms): 1,057 s on 16 vCPUs (AMD EPYC).", "rev-vdW-DF2 search for a saddle and its ends in our DFT code, with the learned potential PET-MAD choosing the steps, 2 runs (113 atoms): 720 to 1,137 s each on 16 vCPUs (Intel Xeon).", "rev-vdW-DF2 relaxation of a slab in our DFT code (90 atoms): 31 s on 16 vCPUs (AMD EPYC).", "rev-vdW-DF2 single point on a slab in our DFT code, with a search for lower electronic states, 3 runs (90 to 113 atoms): 22 to 587 s each on 16 vCPUs (AMD EPYC, Intel Xeon).", "r²SCAN+rVV10 single point on a slab in our DFT code, with a search for lower electronic states, 2 runs (90 to 113 atoms): 209 to 514 s each on 16 vCPUs (Intel Xeon).", "optB88-vdW single point on a slab in our DFT code, with a search for lower electronic states, 2 runs (90 to 113 atoms): 49 to 123 s each on 16 vCPUs (AMD EPYC, Intel Xeon).", "RPBE single point on a slab in our DFT code, with a search for lower electronic states, 2 runs (90 to 113 atoms): 51 to 205 s each on 16 vCPUs (Intel Xeon).", "searches for saddles and their ends with a learned potential, and not DFT (113 atoms): 27 s on one shared H100.", "rev-vdW-DF2 force constants of an adsorbate by finite differences in our DFT code, 4 runs (113 atoms): 566 to 1,283 s each on 16 vCPUs (AMD EPYC, Intel Xeon)."]}